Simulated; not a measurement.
{"formula": "Ca2Ni3AgAs4", "space_group": "P-4m2", "property": "orbital make-up of the electronic states", "method": {"name": "r²SCAN, with Löwdin's projections of the states", "program": "our DFT code", "known_error": "In our tests on 61 crystals, our DFT code and VASP agreed within 0.05 eV on a centre and 1 point on a share nine times in ten, but another choice of orbitals often changes a share by 10 to 60% of itself, and typically moves a centre by 0.1 eV, or by 0.3 for an early metal's d and 0.7 for a metal's p."}, "notes": ["Our DFT code projects the states on free atoms' orbitals, made orthogonal by Löwdin's method, and our own script averages over energy, so counts and shares are approximate.", "A shell's centre is the mean energy of the middle 80% of its filled states, over all its element's atoms, and its marks are the means around their 10% and 90% points. Its count includes its share of the bonds, so a formally empty shell has one too.", "Energies are from the Fermi level, and states are counted down to −12 eV, or −17 for As 4s and As 4p. A shell may have gaps between its marks, so its centre is a mean and needn't be a level. Weight in a distant band can pull a mark far out, and the centre too.", "Densities of states are of both spins, and are converged to about 5%, except beside narrow peaks and in dips. Those at the Fermi level are averaged over about 0.1 eV, so beside a steep edge they take in its tail.", "The rest of the states lies in shells that aren't named, such as most elements' outer s, or in no orbital, as between the atoms. Most metals' empty p shells aren't projected on, so their neighbours' counts and shares take in part of that weight.", "The empty d shell of Ca is projected on for the shares, and not for the counts.", "The d shell of Ca is wide enough to take in part of the neighbours' states, so its weight at the Fermi level can be too high."], "values": {"filled_shells": {"Ni 3d": {"electrons_per_atom": 8.9, "centre_eV": -1.99, "lower_mark_eV": -3.8, "upper_mark_eV": -0.7}, "Ag 4d": {"electrons_per_atom": 9.8, "centre_eV": -5.45, "lower_mark_eV": -6.1, "upper_mark_eV": -3.4}, "As 4s": {"electrons_per_atom": 1.7, "centre_eV": -11.53, "lower_mark_eV": -13.1, "upper_mark_eV": -6.0}, "As 4p": {"electrons_per_atom": 4.1, "centre_eV": -3.84, "lower_mark_eV": -6.3, "upper_mark_eV": -0.9}}, "states_at_the_fermi_level_per_eV_per_atom": 0.33, "mean_states_per_eV_per_atom_in_ranges_from_the_fermi_level": {"−1.5 to 0 eV": 0.85, "−0.3 to 0 eV": 0.44, "0 to 0.3 eV": 0.34, "0 to 1.5 eV": 0.3}, "shares_at_the_fermi_level_percent": {"Ni 3d": 46, "As 4p": 33, "Ca 3d": 8, "As 4s": 3, "Ag 4d": 3, "the rest": 6}, "states_at_the_fermi_level_per_eV_per_atom_of_its_element": {"Ca 3d": 0.14, "Ni 3d": 0.51, "Ag 4d": 0.086, "As 4s": 0.028, "As 4p": 0.28}}, "structure": {"cell": {"a": 4.198, "c": 9.812}, "sites": [["Ca", "2g", 0, 0.5, 0.2579], ["Ni", "1a", 0, 0, 0], ["Ni", "2g", 0, 0.5, 0.6133], ["Ag", "1b", 0.5, 0.5, 0], ["As", "1c", 0.5, 0.5, 0.5], ["As", "1d", 0, 0, 0.5], ["As", "2g", 0, 0.5, 0.8499]], "relaxed_in": "r²SCAN", "starting_structure": "a calculated one from the Alexandria database"}, "ground_state": {"method": "r²SCAN", "program": "our DFT code", "energy_above_hull_meV_per_atom": 55, "magnetic_order": "none"}, "notes_on_the_results": {"notes": ["Within 1.5 eV of the Fermi level the density of states, per eV and atom and averaged over about 0.1 eV, is highest (1.37) at −1.30 eV. Within 1.5 eV of the Fermi level it is lowest (0.12) at the upper end of that range."]}, "run_times": {"this_property": ["Our DFT code, r²SCAN single point with density of states, 2 runs (10 atoms, 324 k-points, 1,792-point k-mesh for the density of states): 29 to 34 s each on 16 vCPUs (AMD EPYC).", "Of these, the runs added for the analysis of the shells (methods run: r²SCAN) used 7.7 vCPU-minutes.", "Of these, the runs added for the analysis of the Fermi level (methods run: r²SCAN) used 9.1 vCPU-minutes.", "A calculation may also rest on runs that weren't added for it."]}}